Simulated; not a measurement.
{"fragment": "SiH3Cl", "formula": "SiH3Cl", "covered_by": "Cl*, 8 in the cell, or 6.9 a nm²", "face": "NiSi(111)", "about": "Part of a network of reactions for the thermal atomic layer deposition of NiSi on itself. The slab was cut from the crystal at rev-vdW-DF2's lattice (a = 5.156, b = 3.364, c = 5.600 Å), and is 8.2 Å thick, with its lowest 57% of atoms held and Ni and Si outermost. In rev-vdW-DF2 it had the lowest surface energy, by only 1 to 3%, of 39 endings of 9 low-index faces that aren't polar, each in its smallest cell, at chemical potentials midway between those of the film's equilibria with its two neighbouring solids. In rev-vdW-DF2's tests of this slab with Cl, CO and an adatom, a finer k-mesh than the energies' moved an energy of adsorption by up to 0.01 eV (0.8%), a wider cell (where the site was the same) by 0.009 eV (0.7%), and more held layers by 0.03 eV (2.3%), where the percentages are of those energies' mean size.", "method": "Plane-wave PAW DFT in our DFT code. rev-vdW-DF2 made the structures and vibrations, from starts that learned potentials proposed, and r²SCAN+rVV10, optB88-vdW and RPBE are single points on those structures. optB88-vdW is close kin to rev-vdW-DF2, so their agreement shows little. RPBE has no dispersion, so it binds large fragments too weakly, to the slab and to each other. A star marks what is adsorbed. Energies are electronic, with no zero-point energy unless they say so. PET-MAD ran with D3 dispersion. The slab is Ni42Si48, with its lowest 51 atoms held, in a cell of 1.16 nm² by 27.5 Å, with a dipole correction. Its k-mesh is 2×2 shifted for structures and 3×3 shifted for energies, which are extrapolated from a Gaussian smearing of 0.2 eV. Each energy had a search for lower electronic states. rev-vdW-DF2's also tested for a magnet, and the other methods have spin only where it found one. In a bond or a structure the slab's atoms are marked (s) and the layer's (l), and z is from the slab's highest atom under the layer alone. Atoms count as bonded within 1.22 times the sum of their covalent radii plus 0.1 Å, and hollows of different stacking aren't told apart. Wavenumbers are with the slab held still, so by the reduced mass the stretch of a bond to one of its atoms is too low, by up to about half where that atom is much the lighter. The layer is held still too, so the stretch of a heavy atom's bond to one of its light atoms can be several times too low. The layer's copies are spectators, and whatever the equation names is added to them. Every structure has that same count, which stay whole on the slab but are arranged anew, and its energy is taken against the layer alone, as its own search arranged it, which needn't be the lowest way. What is added can squeeze the spectators into the rest of a small cell, which can cost more than on a wide face at this coverage. Only a metal atom that is added, bare or in a complex, may bond to spectators, and not if one of its ligands is their like. Any other bond to one counts as another species, and so as another step. Whether such a layer would form, or last at a process's temperature, isn't tested here.", "the_layer_alone_in_rev-vdW-DF2": {"copies_by_their_bonds": {"Cl to 1 Si": 6, "Cl to 1 Ni and 1 Si": 2}}, "known_errors": ["Against 9 binding energies of H, O and small molecules on Ru, Rh and Ir, derived from measurements, the mean absolute error was 0.33 eV (29% of the mean size) in rev-vdW-DF2, 0.49 (43%) in r²SCAN+rVV10, 0.33 (29%) in optB88-vdW and 0.29 (25%) in RPBE. In rev-vdW-DF2, all of them were too strong. RPBE's error is mostly that of NH₃ and two alkanes, which it binds too weakly or not at all. In rev-vdW-DF2, 7 differences between them of over 0.2 eV (0.61 on average) were 25% off, and 100% had the right sign. So rev-vdW-DF2 missed our pass mark (0.2 eV and 25%, with differences under 50% off and 85% right in sign). Trends between faces are barely tested. No measured case had a halogen, a precursor or a large ligand, or was on Mo or a compound.", "That check is of clean faces. Among spectators only two values were checked, water's binding among O on Ru and CO's barrier to burning among O on Rh (with 0.44 of a layer, against the measured 0.5), and the mean absolute error was 0.18 eV (20% of the mean size) in rev-vdW-DF2, 0.33 (37%) in r²SCAN+rVV10, 0.18 (21%) in optB88-vdW and 0.27 (30%) in RPBE. These are too few for a pass.", "A lower arrangement may exist. A fragment that is no step's reactant has seldom had such a start.", "Of 161 random states and tops on covered faces, a search twice as long from another seed found one lower by over 0.1 eV for 29 (18%), by 1.12 eV at most, and only a higher one for 25. It found one for 1 of the 2 that had none.", "In 14 random cases with no spin in the narrower cells, VASP's r²SCAN+rVV10 gave the saddles' heights over their two ends within 0.008 eV of this program's on average (1.0% of their mean size), and 0.04 eV at worst."], "search": "The learned potential PET-MAD relaxed 56 starts, and then 32 changes to the lowest. The starts brought the free molecule down onto the layer or into a hole in it, or took its poses from the clean face, so a lower form may lie behind a barrier. Some were set aside, as a spectator rose out of contact with the slab (2 starts). Another learned potential relaxed the lowest again. DFT relaxed 5 of the proposed structures.", "reaction": "SiH3Cl(g) → SiH3Cl*", "its_energy_eV": {"covered": {"rev-vdW-DF2": -0.33, "r²SCAN+rVV10": -0.34, "optB88-vdW": -0.43, "RPBE": 0.18, "range": "0.61 eV, 191% of their mean size (0.10 eV without RPBE)", "signs": "differ, but only by RPBE's"}, "clean": {"rev-vdW-DF2": -0.35, "r²SCAN+rVV10": -0.37, "optB88-vdW": -0.41, "RPBE": 0.18}}, "rise_from_the_clean_face_eV": {"rev-vdW-DF2": 0.02, "r²SCAN+rVV10": 0.03, "optB88-vdW": -0.02, "RPBE": 0.0, "range": "0.05 eV, of values near zero (0.05 eV without RPBE)", "signs": "too near zero to tell"}, "in_rev-vdW-DF2": {"bonded": "it lies clear of the slab", "bonded_on_the_clean_face": "no bond to the slab", "bonds_to_the_slab_Å": "none, and the nearest contact is 2.95 Å", "own_bonds_Å": {"Si1–H2": 1.49, "Si1–H3": 1.49, "Si1–H4": 1.49, "Si1–Cl5": 2.07}, "bader_charge_e": -0.0, "bader_charges_e": {"Si1": 2.68, "H2": -0.65, "H3": -0.64, "H4": -0.64, "Cl5": -0.75}, "work_function_eV": {"the_layer_alone": 5.57, "with_it": 5.72}, "wavenumbers_cm-1": "21 38 43 68 83 128 516 648 654 897 909 915 2139 2184 2197", "to_the_nearest_spectators_Å": ["H3–Cl(l) 3.37", "Si1–Cl(l) 3.51", "Cl5–Cl(l) 3.73"], "structure_Å": "Si1 0.00 0.00 3.77; H2 -0.25 -0.52 2.40; H3 0.89 1.19 3.72; H4 -1.28 0.31 4.45; Cl5 0.96 -1.49 4.85; Cl(l) 3.34 2.67 1.94; Cl(l) -1.74 2.53 2.07; Cl(l) 1.54 -3.57 1.82"}, "run_times": ["a search for a fragment's layers with the learned potential PET-MAD (106 atoms): 2,197 s on 16 vCPUs (AMD EPYC).", "anneals by molecular dynamics, and relaxations with a learned potential, and not DFT (98 atoms): 112 s on one shared H100.", "relaxations with a learned potential, and not DFT, 2 runs (98 to 103 atoms): 1 to 2 s each on one shared H100.", "rev-vdW-DF2 relaxation of a slab in our DFT code, 10 runs (98 to 103 atoms): 54 to 212 s each on 16 vCPUs (AMD EPYC).", "rev-vdW-DF2 single point on a slab in our DFT code, with a search for lower electronic states, 4 runs (98 to 103 atoms): 77 to 470 s each on 16 vCPUs (AMD EPYC, Intel Xeon).", "a search for a fragment's poses with the learned potential PET-MAD (95 atoms): 294 s on 16 vCPUs (AMD EPYC).", "a search for a fragment's poses among spectators with the learned potential PET-MAD (103 atoms): 508 s on 16 vCPUs (Intel Xeon).", "r²SCAN+rVV10 single point on a slab in our DFT code, with a search for lower electronic states, 2 runs (98 to 103 atoms): 129 to 157 s each on 16 vCPUs (AMD EPYC).", "optB88-vdW single point on a slab in our DFT code, with a search for lower electronic states, 2 runs (98 to 103 atoms): 65 to 130 s each on 16 vCPUs (AMD EPYC, Intel Xeon).", "RPBE single point on a slab in our DFT code, with a search for lower electronic states, 2 runs (98 to 103 atoms): 79 to 84 s each on 16 vCPUs (Intel Xeon).", "rev-vdW-DF2 force constants of an adsorbate by finite differences in our DFT code (103 atoms): 662 s on 16 vCPUs (AMD EPYC)."]}